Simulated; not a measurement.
{"formula": "Fe2Ir3Zn", "space_group": "P4/mmm", "property": "electric field gradients and quadrupole couplings", "method": {"name": "r²SCAN", "program": "dft", "known_error": "These runs use the DFT code's usual PAW data, as the ground state did."}, "notes": ["The gradients are for atoms at rest. Vzz is the tensor's principal value of largest size. A coupling is the size of eQVzz/h, for the isotope's tabulated quadrupole moment Q (Stone, IAEA, INDC(NDS)-0833, 2021). A site's number counts its element's sites in the structure's order.", "Spin–orbit coupling is left out, which can move the gradients at and beside Ir. In our tests it moved some heavy elements' by next to nothing, and Bi's in Bi₂Se₃ by over half.", "The gradients are those of the magnetic state, whose order, uneven filling of the orbitals or slight distortion can give a site a gradient or an asymmetry that the structure's symmetry forbids. Where it makes a site's atoms differ, the largest is given. An NQR line leaves out the hyperfine field of that order, which would split it.", "The remaining notes are on the crystal's structure and ground state.", "r²SCAN puts the magnetic metals Cr, Fe and Co too low in energy beside many of their compounds, so one that has been made can seem unstable, most of all where that element is among its competing phases.", "The magnetic orders were compared without spin–orbit coupling, which is strong on Ir, and can change which is lowest.", "r²SCAN can give a metal moments that are too large, or that the real one lacks, and can choose the wrong order."], "caution": "Some of these results are doubtful; see the notes after them.", "values": {"sites": {"Fe": {"Vzz_1e21_V_per_m2": 0.8, "asymmetry": 0.0}, "Ir1": {"Vzz_1e21_V_per_m2": -1.71, "asymmetry": 0.0, "Vzz_axis": "along c", "isotope": "191Ir", "quadrupole_coupling_size_MHz": 33.8, "highest_NQR_line_MHz": 16.9}, "Ir2": {"Vzz_1e21_V_per_m2": -3.39, "asymmetry": 0.0, "Vzz_axis": "along c", "isotope": "191Ir", "quadrupole_coupling_size_MHz": 67.0, "highest_NQR_line_MHz": 33.5}, "Zn": {"Vzz_1e21_V_per_m2": -0.59, "asymmetry": 0.0, "isotope": "67Zn", "quadrupole_coupling_size_MHz": 1.74, "highest_NQR_line_MHz": 0.521}}}, "structure": {"cell": {"a": 3.015, "c": 8.966}, "sites": [["Fe", "2g", 0, 0, 0.17], ["Ir", "1c", 0.5, 0.5, 0], ["Ir", "2h", 0.5, 0.5, 0.3292], ["Zn", "1b", 0, 0, 0.5]], "relaxed_in": "r²SCAN", "starting_structure": "a calculated one from the Alexandria database"}, "ground_state": {"method": "r²SCAN", "program": "dft", "energy_above_hull_meV_per_atom": 20, "magnetic_order": "ferromagnetic"}, "notes_on_the_results": {"notes": ["By Löwdin's projections in the DFT code, Ir1's d orbitals hold 8.15 electrons, and dxy + dx²−y² − (dxz + dyz)/2 − dz² is +0.02, with z along the axis of Vzz; Ir2's d orbitals hold 8.29 electrons, and dxy + dx²−y² − (dxz + dyz)/2 − dz² is −0.02, with z along the axis of Vzz. These counts move charge from anions to cations, so they compare only between sites with like neighbours, and to about 0.03 electron. A positive imbalance makes Vzz more positive, but uneven p orbitals, which aren't counted, often outweigh it.", "The gradient at Ir1 and Ir2 is less sure than the known error says.", "At Fe and Zn, a coarser mesh of k-points may change the gradient by up to a quarter, or by 0.04 × 10²¹ V/m² where it is small.", "The remaining notes are on the crystal's structure and ground state.", "The crystal's relaxation moved far from the starting structure."]}, "run_times": {"this_property": ["r²SCAN single point with electric field gradients (6 atoms, 4,704 k-points, spin-polarised): 2.4 min on 4 vCPUs (Intel Xeon).", "r²SCAN single point with electric field gradients on a coarser k-mesh as a check, 3 runs (6 atoms, 2,250 k-points, spin-polarised): 47 s to 2.2 min each on 4 vCPUs (Intel Xeon), summing to 4.0 min.", "r²SCAN search for the lowest filling of the orbitals with electric field gradients on a coarser k-mesh as a check (6 atoms, 2,250 k-points, spin-polarised): 5.0 min on 4 vCPUs (Intel Xeon).", "r²SCAN single point (6 atoms, 1,024 k-points, spin-polarised): 40 s on 4 vCPUs (AMD EPYC).", "Together these used 48 vCPU-minutes."]}}